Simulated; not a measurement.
{"material": "amorphous SiO₂/largely crystalline HfO₂ with an oxide layer of Mo", "family": "dipole layers between amorphous silica and largely crystalline hafnia", "design": {"dopant": "Mo", "codopant": null, "share": 50}, "added_cations_1e14_per_cm2": {"Mo": 7.26}, "method": "Learned potentials made this structure. NEP89 quenched the two films, and PET-MAD relaxed them, and then, with every mass set to 25 u, melted the middle of the stack at 5000 K, held it at 3200 K for 4.5 ps, cooled it to 1400 K in 9 ps and then to 100 K, and relaxed it. r²SCAN at 500 eV (PAW, Γ point, dipole correction) then relaxed it for up to 12 steps, towards 0.12 eV/Å. Atoms tagged 0 stayed where the potentials put them, and those tagged 2 moved as one body. The undoped stacks' and crystalline oxides' values were calculated beforehand in the DFT code, with the same PAW files. A threshold shift is the vacuum step of a blank, which is the same stack with a layer of HfO₂, less this stack's.", "check_against_measurements": "This method missed its check: for six elements, differences between mean shifts were 0.32 V off, where 0.25 was allowed and predicting no change gives 0.44. That supports a large change's direction, and not its size. The other quantities are unchecked. No measured shift was compared for Mo.", "limits": "There is no silicon channel, gate metal or fixed charge, and the layer was put at the interface by hand. The potentials have no explicit long-range electrostatics. PET-MAD's energies favour large dipoles more than r²SCAN's do, so it probably exaggerates differences between layers. The slab's free faces can set its gap. The melt's height is fixed by an assumed volume for each oxide, which the added thickness mostly repeats.", "note": "This is one small glass. Its step scatters from glass to glass by 0.6 to 1.2 V, depending on the layer, so only the mean of many is a prediction. A state's shares are as the DFT code divides it among the atoms, and another division would give other shares.", "zero_of_the_shifts": "The blank only adds HfO₂ to HfO₂, which should shift nothing, yet its vacuum step lies 0.26 ± 0.05 V from that of the stack with no layer, for an unknown cause. So the zero of these shifts is unsure by about that much, and those from the blank were mostly more negative than the measured ones. This layer's mean shift is negative from the blank and positive from the stack with no layer, so the calculation doesn't show which way it moves a threshold.", "threshold_shift_of_all_cells_V": {"mean": -0.252, "standard_error": 0.083, "cells": 124, "mean_from_the_stack_with_no_layer": 0.008}, "r2SCAN": {"vacuum_step_hafnia_less_silica_eV": -1.647, "slab_gap_eV": 2.076, "highest_filled_state_shares": {"O": 0.95, "Si": 0.0, "Hf": 0.03, "Mo": 0.02}, "lowest_empty_state_shares": {"O": 0.37, "Si": 0.0, "Hf": 0.04, "Mo": 0.59}, "threshold_shift_V": -0.259, "largest_force_left_eV_per_angstrom": 0.054, "dopants": {"Mo": {"effective_coordination_number": 4.52, "oxygen_bond_angstrom": 1.826, "share_of_its_oxygens_on_Si": 0.12, "share_of_its_oxygens_on_Hf": 0.45}}, "Si_O_Si_bridges": 46, "oxygens_on_one_Si": 4, "O_O_bonds": 0}, "structure_from_the_learned_potentials": {"cell_angstrom": [10.5, 10.5, 31.0], "elements": "O O O O O Si O Si O O O O Si O Si O Si O Si O O O O Si O Si Si Si O Si O O O Si O Si Si O Si Si O O Si O O Si O Si O O O O O O O Si Si O O O O Si O O O O O O Si O O Si O Hf O O O O Hf Hf O O Hf O O Hf O O Hf O Hf O O O O O Hf O Hf O O O O O O O Hf O O O Hf Hf Hf O O Hf O Hf Hf O O O Hf Hf Hf O O O O O O Hf Hf Hf O O Hf O O O O O O Hf O O O Mo Mo O O O O Mo O O Mo O Mo O O O Mo O O O Mo O O O O O O O O Mo", "tags": "00010111010101100110000000010110111000000010110111001100010111111011110112222121121122112121222212112222122121122112121222111122211211121111121211111111111111111111111111111111", "positions_angstrom": [[1.98, 3.914, 8.034], [7.871, 2.614, 8.152], [5.545, 5.747, 6.656], [3.679, 6.108, 9.842], [4.013, 0.08, 6.076], [1.823, 1.564, 12.045], [4.869, 5.625, 13.2], [1.064, 4.575, 11.669], [9.98, 6.447, 5.274], [9.095, 2.726, 13.07], [4.756, 4.007, 8.424], [5.597, 1.323, 10.802], [0.583, 4.335, 8.764], [7.079, 9.782, 9.864], [3.803, 7.576, 10.606], [0.914, 9.46, 9.014], [7.845, 2.907, 6.537], [1.192, 2.971, 11.566], [2.244, 10.17, 9.538], [8.814, 4.104, 6.016], [8.344, 1.584, 5.702], [6.611, 7.559, 8.333], [1.002, 4.284, 5.62], [5.262, 9.753, 6.692], [1.362, 9.98, 6.5], [8.335, 0.04, 6.224], [10.143, 5.045, 6.115], [10.123, 1.925, 14.04], [5.351, 8.254, 6.069], [5.956, 4.724, 12.397], [0.818, 1.14, 13.253], [2.798, 0.661, 8.328], [10.172, 4.979, 12.41], [7.058, 0.558, 10.857], [3.394, 1.656, 12.457], [9.176, 7.733, 5.913], [5.084, 4.227, 6.854], [10.095, 8.07, 7.209], [2.203, 3.553, 6.446], [0.196, 9.522, 7.565], [6.27, 3.27, 6.286], [4.989, 9.603, 8.279], [4.61, 2.34, 11.637], [9.394, 0.018, 7.479], [8.361, 1.379, 10.357], [4.512, 4.685, 9.873], [2.123, 1.965, 6.141], [3.342, 6.196, 13.144], [7.294, 0.138, 12.405], [5.829, 5.019, 10.784], [6.756, 10.362, 6.563], [8.835, 9.25, 5.295], [3.32, 7.457, 12.133], [5.351, 8.032, 10.534], [10.26, 2.956, 8.936], [2.582, 0.539, 6.728], [6.294, 7.138, 6.786], [3.065, 8.844, 9.95], [7.734, 7.048, 6.105], [4.085, 10.049, 19.676], [8.539, 3.862, 10.645], [8.808, 4.11, 12.246], [3.639, 5.903, 17.095], [2.324, 5.109, 12.497], [1.825, 0.531, 10.819], [10.331, 5.324, 7.717], [3.853, 3.416, 10.662], [0.924, 5.103, 10.139], [8.754, 2.698, 9.517], [5.58, 3.155, 12.648], [3.7, 4.014, 6.038], [6.01, 8.755, 9.256], [4.823, 9.847, 13.785], [1.842, 7.329, 24.198], [5.339, 0.646, 25.726], [0.091, 0.96, 23.899], [5.338, 3.453, 25.664], [1.916, 7.622, 22.04], [8.842, 2.079, 24.193], [5.384, 1.205, 20.246], [5.252, 4.935, 21.805], [1.839, 0.646, 25.721], [3.44, 3.484, 21.568], [8.814, 10.14, 21.837], [5.343, 8.706, 25.672], [5.343, 7.33, 24.202], [3.629, 4.964, 19.985], [10.25, 10.108, 19.727], [3.592, 9.995, 25.297], [7.577, 9.27, 17.291], [0.093, 9.997, 25.295], [9.964, 9.766, 16.902], [3.591, 0.961, 23.906], [8.842, 5.894, 25.723], [5.337, 5.893, 25.726], [7.096, 8.738, 23.721], [1.634, 0.879, 19.666], [0.091, 6.213, 23.904], [8.78, 1.05, 20.335], [5.298, 10.185, 21.861], [1.84, 5.893, 25.719], [3.591, 6.213, 23.903], [1.838, 3.454, 25.658], [7.091, 6.214, 23.91], [6.876, 0.414, 15.532], [3.585, 3.483, 23.708], [0.089, 4.742, 25.288], [5.411, 7.557, 22.058], [0.091, 8.734, 23.717], [6.625, 7.696, 19.983], [0.16, 3.617, 21.587], [3.587, 4.743, 25.29], [5.34, 2.079, 24.197], [8.866, 2.295, 22.053], [7.169, 5.348, 20.419], [7.093, 9.996, 25.302], [5.314, 2.398, 21.953], [1.84, 2.078, 24.19], [7.003, 9.046, 21.564], [1.845, 8.704, 25.667], [8.84, 3.455, 25.662], [0.086, 3.484, 23.705], [1.897, 6.266, 20.367], [0.252, 8.326, 18.226], [0.089, 9.07, 21.612], [0.086, 2.158, 20.107], [7.089, 3.487, 23.71], [7.092, 0.964, 23.912], [8.843, 8.706, 25.675], [8.971, 4.783, 21.933], [3.32, 1.959, 20.177], [7.09, 4.744, 25.294], [7.212, 3.722, 21.649], [3.629, 9.015, 21.541], [8.781, 7.607, 21.972], [8.846, 0.647, 25.723], [9.001, 6.259, 20.467], [1.862, 10.12, 21.355], [0.125, 5.094, 20.058], [3.766, 7.407, 20.238], [1.793, 2.354, 22.135], [3.6, 8.737, 23.716], [7.04, 6.622, 16.652], [8.843, 7.332, 24.203], [2.81, 2.192, 15.382], [7.038, 10.407, 19.996], [7.106, 8.404, 14.233], [6.984, 7.703, 17.92], [4.643, 4.259, 17.835], [9.276, 0.834, 14.895], [5.243, 2.919, 18.852], [0.561, 7.478, 16.361], [7.51, 4.9, 12.821], [3.718, 9.442, 17.762], [1.677, 6.832, 18.382], [4.168, 0.396, 17.046], [2.115, 6.498, 16.35], [5.591, 5.85, 18.684], [1.694, 2.854, 16.43], [5.412, 3.977, 16.38], [1.241, 1.635, 17.657], [1.884, 4.818, 21.812], [5.265, 6.19, 20.48], [5.242, 8.375, 17.878], [7.221, 2.385, 20.174], [8.815, 7.332, 18.61], [8.557, 0.253, 16.522], [8.55, 1.367, 17.828], [2.746, 6.599, 14.578], [0.224, 2.869, 15.215], [0.218, 7.624, 20.234], [1.891, 9.647, 18.485], [1.383, 4.866, 16.249], [2.942, 3.548, 17.693], [3.01, 8.432, 16.498], [6.494, 9.958, 13.976]]}, "structure_after_r2SCAN": {"cell_angstrom": [10.5, 10.5, 31.0], "elements": "O O O O O Si O Si O O O O Si O Si O Si O Si O O O O Si O Si Si Si O Si O O O Si O Si Si O Si Si O O Si O O Si O Si O O O O O O O Si Si O O O O Si O O O O O O Si O O Si O Hf O O O O Hf Hf O O Hf O O Hf O O Hf O Hf O O O O O Hf O Hf O O O O O O O Hf O O O Hf Hf Hf O O Hf O Hf Hf O O O Hf Hf Hf O O O O O O Hf Hf Hf O O Hf O O O O O O Hf O O O Mo Mo O O O O Mo O O Mo O Mo O O O Mo O O O Mo O O O O O O O O Mo", "tags": "00010111010101100110000000010110111000000010110111001100010111111011110112222121121122112121222212112222122121122112121222111122211211121111121211111111111111111111111111111111", "positions_angstrom": [[1.98, 3.914, 8.034], [7.871, 2.614, 8.152], [5.545, 5.747, 6.656], [3.744, 6.094, 9.846], [4.013, 0.08, 6.076], [1.905, 1.537, 12.024], [4.954, 5.614, 13.145], [1.125, 4.537, 11.649], [9.98, 6.447, 5.274], [9.175, 2.692, 13.106], [4.756, 4.007, 8.424], [5.662, 1.3, 10.79], [0.583, 4.335, 8.764], [7.123, 9.77, 9.819], [3.833, 7.571, 10.587], [0.914, 9.46, 9.014], [7.845, 2.907, 6.537], [1.267, 2.936, 11.53], [2.263, 10.142, 9.52], [8.814, 4.104, 6.016], [8.344, 1.584, 5.702], [6.611, 7.559, 8.333], [1.002, 4.284, 5.62], [5.262, 9.753, 6.692], [1.362, 9.98, 6.5], [8.335, 0.04, 6.224], [10.143, 5.045, 6.115], [10.212, 1.858, 14.036], [5.351, 8.254, 6.069], [6.048, 4.7, 12.367], [0.904, 1.107, 13.227], [2.798, 0.661, 8.328], [10.25, 4.926, 12.424], [7.111, 0.522, 10.836], [3.473, 1.632, 12.44], [9.176, 7.733, 5.913], [5.084, 4.227, 6.854], [10.095, 8.07, 7.209], [2.203, 3.553, 6.446], [0.196, 9.522, 7.565], [6.27, 3.27, 6.286], [4.989, 9.603, 8.279], [4.686, 2.322, 11.625], [9.394, 0.018, 7.479], [8.41, 1.35, 10.348], [4.572, 4.675, 9.876], [2.123, 1.965, 6.141], [3.424, 6.153, 13.077], [7.337, 0.057, 12.375], [5.916, 4.994, 10.755], [6.756, 10.362, 6.563], [8.835, 9.25, 5.295], [3.349, 7.442, 12.113], [5.37, 8.067, 10.544], [10.26, 2.956, 8.936], [2.582, 0.539, 6.728], [6.294, 7.138, 6.786], [3.065, 8.793, 9.895], [7.734, 7.048, 6.105], [4.276, 9.904, 19.582], [8.572, 3.819, 10.677], [8.881, 4.069, 12.268], [3.85, 5.749, 17.003], [2.407, 5.062, 12.45], [1.892, 0.482, 10.824], [10.331, 5.324, 7.717], [3.926, 3.406, 10.669], [0.946, 5.093, 10.137], [8.764, 2.683, 9.514], [5.663, 3.137, 12.627], [3.7, 4.014, 6.038], [6.023, 8.76, 9.246], [4.903, 9.665, 13.758], [2.07, 7.156, 24.093], [5.567, 0.473, 25.62], [0.319, 0.786, 23.794], [5.566, 3.28, 25.558], [2.134, 7.458, 21.937], [9.07, 1.906, 24.088], [5.603, 1.062, 20.118], [5.48, 4.751, 21.748], [2.067, 0.473, 25.616], [3.678, 3.324, 21.468], [9.029, 9.975, 21.733], [5.571, 8.533, 25.567], [5.571, 7.157, 24.097], [3.911, 4.851, 19.907], [10.461, 9.931, 19.63], [3.82, 9.822, 25.192], [7.809, 9.012, 17.143], [0.321, 9.824, 25.19], [10.146, 9.633, 16.842], [3.819, 0.788, 23.8], [9.07, 5.721, 25.618], [5.565, 5.72, 25.62], [7.324, 8.565, 23.615], [1.864, 0.71, 19.564], [0.319, 6.04, 23.798], [8.997, 0.884, 20.225], [5.518, 10.003, 21.754], [2.068, 5.72, 25.614], [3.819, 6.04, 23.798], [2.066, 3.28, 25.553], [7.319, 6.041, 23.805], [7.0, 0.163, 15.511], [3.813, 3.31, 23.603], [0.317, 4.569, 25.183], [5.639, 7.358, 21.948], [0.319, 8.56, 23.612], [6.842, 7.529, 19.887], [0.388, 3.442, 21.475], [3.815, 4.57, 25.184], [5.568, 1.906, 24.091], [9.095, 2.127, 21.948], [7.366, 5.189, 20.351], [7.321, 9.823, 25.196], [5.54, 2.212, 21.844], [2.068, 1.905, 24.084], [7.225, 8.884, 21.452], [2.073, 8.531, 25.562], [9.068, 3.282, 25.557], [0.314, 3.311, 23.6], [2.127, 6.122, 20.279], [0.441, 8.186, 18.147], [0.297, 8.905, 21.517], [0.308, 1.979, 20.01], [7.317, 3.314, 23.605], [7.32, 0.791, 23.807], [9.071, 8.532, 25.57], [9.196, 4.613, 21.828], [3.538, 1.813, 20.066], [7.318, 4.571, 25.189], [7.427, 3.553, 21.552], [3.84, 8.864, 21.433], [9.006, 7.439, 21.872], [9.074, 0.474, 25.618], [9.224, 6.084, 20.376], [2.073, 9.951, 21.262], [0.352, 4.925, 19.961], [3.99, 7.264, 20.141], [2.027, 2.188, 22.028], [3.828, 8.564, 23.61], [7.243, 6.411, 16.516], [9.071, 7.159, 24.098], [2.962, 2.082, 15.25], [7.25, 10.239, 19.891], [7.182, 8.206, 14.068], [7.189, 7.471, 17.801], [4.891, 4.15, 17.731], [9.372, 0.701, 14.816], [5.473, 2.815, 18.787], [0.723, 7.306, 16.322], [7.588, 4.873, 12.832], [3.936, 9.266, 17.666], [1.907, 6.694, 18.307], [4.386, 0.232, 16.974], [2.289, 6.346, 16.298], [5.85, 5.71, 18.574], [1.898, 2.715, 16.364], [5.678, 3.83, 16.294], [1.5, 1.467, 17.586], [2.121, 4.649, 21.69], [5.499, 6.025, 20.419], [5.455, 8.21, 17.774], [7.447, 2.227, 20.075], [9.011, 7.117, 18.507], [8.713, 0.082, 16.44], [8.672, 1.185, 17.759], [2.854, 6.498, 14.535], [0.336, 2.722, 15.26], [0.421, 7.45, 20.144], [2.101, 9.46, 18.41], [1.577, 4.706, 16.209], [3.196, 3.402, 17.578], [3.188, 8.295, 16.403], [6.577, 9.776, 13.915]]}, "run_times": ["melt and quench of 2 cells with the learned potential PET-MAD, 64 runs (176 atoms): 2,245 to 7,920 s each on 4 vCPUs (AMD EPYC, Intel Xeon).", "r²SCAN relaxation, 128 runs (176 atoms): 134 to 1,519 s each on 16 vCPUs (AMD EPYC, Intel Xeon).", "HSE06 single point, 4 runs (176 atoms): 613 to 1,022 s each on 16 vCPUs (AMD EPYC, Intel Xeon)."]}